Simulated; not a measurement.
{"formula": "La4N2Se3", "space_group": "C2/c", "property": "point defect", "of": {"defect": "Mg on La's site", "site": ["La", "8f", 0.1647, 0.422, 0.5741]}, "method": {"name": "DD-RSH-CAM supercell at one k-point, with the atoms held where r²SCAN+rVV10 left them after a search in PBEsol, and corrected for its size", "program": "VASP 6.6.1, with our DFT code for the band gap and the permittivities, and pydefect 0.10.1 for the correction", "known_error": "Four deep acceptors' levels were 0.4 to 1.2 eV deeper than measured."}, "notes": ["Charges from +3 to −1 were calculated, in a supercell of 54 atoms whose images lie 10.3 Å apart. There, at one mean-value k-point, away from Γ, VASP relaxed 17 defect structures with PBEsol, and then, with r²SCAN+rVV10, the best at each charge that the defect held. A relaxation stops, often at its first step in the second functional, once it is predicted to gain under 4 meV more in the first or 8 meV in the second, and that gain is counted. One that runs out of steps may have up to 50 meV left. The size correction (after Kumagai and Oba) uses a static permittivity of 15 to 23 by axis. Of two sites it is on the one that is lowest at a charge of −1, by 0.66 eV in PBEsol. Its other charges were started only there, and on another site its levels may differ.", "This Mg has no valence electron left to give once the defect's charge is −1, so at +3 the further holes are on the host's atoms. Only the nearest neighbours are listed, so longer bonds may be left out.", "The remaining notes are on the crystal's structure and ground state.", "The gap in r²SCAN+rVV10 is typically 20 to 30% too narrow, by our tests."], "caution": "Some of these results are doubtful; see the notes after them.", "structure": {"cell": {"a": 13.347, "b": 10.342, "c": 6.57, "beta": 89.96}, "sites": [["La", "8f", 0.1255, 0.1816, 0.0295], ["La", "8f", 0.1647, 0.422, 0.5741], ["N", "8f", 0.2058, 0.3745, 0.9164], ["Se", "4e", 0, 0.4031, 0.25], ["Se", "8f", 0.1162, 0.1308, 0.5356]], "relaxed_in": "r²SCAN+rVV10", "starting_structure": "a calculated one from the Materials Project"}, "values": {"host_band_gap_eV": 2.6, "stable_charges": null, "transition_levels": [{"charges": "+3/+2", "above_valence_band_eV": 0.98, "below_conduction_band_eV": 1.62}, {"charges": "+2/-1", "above_valence_band_eV": null, "below_conduction_band_eV": null}]}, "ground_state": {"method": "r²SCAN+rVV10", "program": "our DFT code", "energy_above_hull_meV_per_atom": 0, "magnetic_order": "none"}, "notes_on_the_results": {"notes": ["VASP then ran DD-RSH-CAM on six of the defect's structures and on the perfect cell, with the atoms held. Those are the states that were stable in r²SCAN or might become so, and the hybrid hasn't tested any other charge. The valence-band top is the perfect cell's highest level, moved by r²SCAN's step from its k-point to the true top, and the gap of 2.6 eV is DD-RSH-CAM's by our DFT code. DD-RSH-CAM's share of exact exchange falls from 100% at short range to 15% at long range, which is the inverse of the crystal's electronic permittivity, and is half way between at 0.4 Å.", "The study in r²SCAN has these doubts. The closed shell at a charge of +1 came out unstable beside a stable open one, from whose structure it wasn't started. So a lower form or spin of it may have been missed, and its energy and levels aren't settled. The hybrid ran only on its structures, so a level beside a charge of +1 isn't settled here either.", "As the Fermi level rises through the gap, the defect's charge seems to go from +3 to +2, then −1. (+3/+2) lies 0.98 eV above the valence-band top and 1.62 eV below the conduction-band bottom. (+2/−1) isn't settled, and came out 1.23 eV above the valence-band top and 1.37 eV below the conduction-band bottom. It takes more than one electron at once (negative U), and there the charge +1 lies 0.40 eV higher and 0 lies 0.44 eV higher.", "Counting from the valence-band top, the study from r²SCAN+rVV10's energies, in HSE06's gap of 2.4 eV, has (+3/+2) at 0.61 eV; (+2/−1) at 0.84 eV. That puts (+3/+2) 1.78 eV and (+2/−1) 1.55 eV below HSE06's conduction-band bottom. Not all of that study's levels are settled.", "At a charge of −1, it has 2 N at 2.12 Å and 3 Se at 2.85 to 3.21 Å, where La had 2 N at 2.37 to 2.41 Å and 4 Se at 3.06 to 3.09 Å (of which 1 Se is now 3.30 Å away), and lies 0.3 Å off the site. At a charge of +2, with one unpaired electron and 88% of the atoms' spin on two N, it has 1 N at 2.09 Å and 4 Se at 2.74 to 3.06 Å, where La had 2 N at 2.37 to 2.41 Å and 4 Se at 3.06 to 3.09 Å (of which 1 N is now 4.08 Å away), and lies 0.5 Å off the site, and one N atom has moved 1.3 Å away from the defect's site, and two N have formed a bond of 1.37 Å. At a charge of +3, it has 1 N at 2.08 Å and 4 Se at 2.74 to 3.01 Å, where La had 2 N at 2.37 to 2.41 Å and 4 Se at 3.06 to 3.09 Å (of which 1 N is now 3.86 Å away), and lies 0.5 Å off the site, and one N atom has moved 1.1 Å away from the defect's site, and two N have formed a bond of 1.27 Å.", "At a charge of +3, DD-RSH-CAM leaves a force of 2.6 eV/Å, net of any in the perfect cell, on an atom, so that state might gain up to some tenths of an eV by relaxing.", "Much of the conduction-band bottom lies on La, whose 4f levels r²SCAN+rVV10 misplaces, so the defect's levels are less sure than usual.", "Another form of this crystal is 2 meV per atom lower, so this one may be unstable to a distortion that this supercell can't hold."]}, "run_times": {"this_property": ["Our DFT code, r²SCAN DFPT permittivity and Born charges with their ground state (18 atoms, 32 k-points, further k-points of its own for the field's response): 44 s on 16 vCPUs (AMD EPYC).", "Our DFT code, RPA@r²SCAN dielectric matrix at one q-point with its ground state (18 atoms, 2 k-points, 1,892 empty bands, 150 eV screening cutoff): 58 s on 16 vCPUs (AMD EPYC).", "Our DFT code, DD-RSH-CAM single point (18 atoms, 36 k-points): 3.5 min on 32 vCPUs (AMD EPYC).", "Our DFT code, DD-RSH-CAM's screened stand-in single point with band energies (18 atoms, 36 k-points, bands at 5 k-points): 4.2 min on 32 vCPUs (AMD EPYC).", "Our DFT code, r²SCAN single point (18 atoms, 24 k-points): 17 s on 4 vCPUs (AMD EPYC).", "Our DFT code, r²SCAN single point (18 atoms, 90 k-points): 15 s on 16 vCPUs (AMD EPYC).", "Our DFT code, r²SCAN single point with band energies, 3 runs (18 atoms, 24 k-points): from 12 s (bands at 63 k-points) to 19 s (bands at 66 k-points) on 16 vCPUs, summing to 46 s.", "Our DFT code, r²SCAN single point with band energies (18 atoms, 24 k-points, bands at 15 k-points): 21 s on 4 vCPUs (AMD EPYC).", "Our DFT code, HSE06 single point with band energies (18 atoms, 36 k-points, bands at 5 k-points): 4.5 min on 32 vCPUs (AMD EPYC).", "Our DFT code, r²SCAN single point with band energies (18 atoms, 50 k-points, bands at 4 k-points): 31 s on 4 vCPUs (AMD EPYC).", "Our DFT code, r²SCAN DFPT Γ-point phonons, permittivity and Born charges with their ground state (18 atoms, 32 k-points, further k-points of its own for the field's response): 83 s on 16 vCPUs (AMD EPYC).", "pydefect, finite-size charge corrections, 30 runs: 2 to 5 s each on 4 vCPUs, summing to 82 s.", "Its runs, timed or not, include those on the perfect crystal, and the semilocal search for the defect's structures."]}}